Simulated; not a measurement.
{"formula": "CeVO4", "space_group": "I4_1/amd", "property": "the elastic constants, and the bulk, shear and Young's moduli, in HSE06", "method": {"name": "small strains in HSE06, starting from the crystal as relaxed in HSE06", "program": "dft", "run_in": "HSE06", "as_run": ["The DFT code strained the relaxed crystal in HSE06. Its stresses aren't corrected for its coarse k-mesh, since we make no such correction for a magnetic insulator."], "by_quantity": ["bulk modulus: HSE06, Hill's mean"], "in_general": "The crystal is relaxed in HSE06, with D3 dispersion if its ground state is in HSE06+D3 or has layers, chains or molecules, and strained slightly along each independent direction, in its magnetic order. Each cell's atoms are relaxed on a coarse k-mesh, and r²SCAN's change of stress on a fine one corrects for that, except in magnetic, correlated or nearly gapless insulators. The moduli are Hill's means at 0 K. The DFT code relaxes the crystal and each strained cell's atoms, and gives the stresses. Our own scripts combine them and fit the constants."}, "notes": ["The DFT code strained the relaxed crystal in HSE06. Its stresses aren't corrected for its coarse k-mesh, since we make no such correction for a magnetic insulator."], "caution": "Some of these results are doubtful; see the notes after them.", "structure": {"origin_choice": 2, "cell": {"a": 7.399, "c": 6.475}, "sites": [["Ce", "4a", 0, 0.75, 0.125], ["V", "4b", 0, 0.25, 0.375], ["O", "16h", 0, 0.073, 0.2079]], "relaxed_in": "HSE06", "starting_structure": "a measured one from the Crystallography Open Database"}, "values": {"bulk_modulus_in_HSE06_in_GPa": 117, "shear_modulus_in_HSE06_in_GPa": 40, "Young's_modulus_in_HSE06_in_GPa": 107}, "notes_on_the_results": {"notes": ["Elastic constants in GPa (atoms relaxed under strains of about 1%, x along a and y in the plane of a and b, averaged over magnetic domains): C₁₁ = 199, C₁₂ = 36.8, C₁₃ = 78.6, C₃₃ = 307, C₄₄ = 40.0, C₆₆ = 9.5.", "A polycrystal, by Hill's mean: bulk modulus 117 GPa, shear modulus 39.9 GPa, Young's modulus 107 GPa, Poisson's ratio 0.35. The crystal is so anisotropic that the mean is only a rough guide, since Reuss's and Voigt's bounds put the shear modulus between 27.8 and 52.0 GPa."]}, "run_times": {"this_calculation": ["HSE06 relaxation in a fixed cell for the elastic constants, 9 runs (24 atoms, 30 k-points, spin-polarised): from 19 min (5 steps) to 2.2 h (7 steps) on 16 vCPUs, summing to 9.0 h."]}}